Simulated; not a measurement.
{"material": "amorphous SiO₂/largely crystalline HfO₂ with an oxide layer of 75% Y and 25% W", "family": "dipole layers between amorphous silica and largely crystalline hafnia", "design": {"dopant": "Y", "codopant": "W", "share": 25}, "added_cations_1e14_per_cm2": {"W": 1.81, "Y": 5.44}, "method": "Learned potentials made this structure. NEP89 quenched the two films, and PET-MAD relaxed them, and then, with every mass set to 25 u, melted the middle of the stack at 5000 K, held it at 3200 K for 4.5 ps, cooled it to 1400 K in 9 ps and then to 100 K, and relaxed it. r²SCAN at 500 eV (PAW, Γ point, dipole correction) then relaxed it for up to 12 steps, towards 0.12 eV/Å. Atoms tagged 0 stayed where the potentials put them, and those tagged 2 moved as one body. The undoped stacks' and crystalline oxides' values were calculated beforehand in the DFT code, with the same PAW files. A threshold shift is the vacuum step of a blank, which is the same stack with a layer of HfO₂, less this stack's.", "check_against_measurements": "This method missed its check: for six elements, differences between mean shifts were 0.32 V off, where 0.25 was allowed and predicting no change gives 0.44. That supports a large change's direction, and not its size. The other quantities are unchecked. No measured shift was compared for W. Measured with Y alone, in other stacks: −0.14 V for 0.1 nm of its oxide, and −0.22 V for 0.7 nm (Zheng et al., IEEE Transactions on Electron Devices, 2022).", "limits": "There is no silicon channel, gate metal or fixed charge, and the layer was put at the interface by hand. The potentials have no explicit long-range electrostatics. PET-MAD's energies favour large dipoles more than r²SCAN's do, so it probably exaggerates differences between layers. The slab's free faces can set its gap. The melt's height is fixed by an assumed volume for each oxide, which the added thickness mostly repeats.", "note": "This is one small glass. Its step scatters from glass to glass by 0.6 to 1.2 V, depending on the layer, so only the mean of many is a prediction. A state's shares are as the DFT code divides it among the atoms, and another division would give other shares.", "zero_of_the_shifts": "The blank only adds HfO₂ to HfO₂, which should shift nothing, yet its vacuum step lies 0.26 ± 0.05 V from that of the stack with no layer, for an unknown cause. So the zero of these shifts is unsure by about that much, and those from the blank were mostly more negative than the measured ones.", "threshold_shift_of_all_cells_V": {"mean": -0.401, "standard_error": 0.072, "cells": 128, "mean_from_the_stack_with_no_layer": -0.137}, "r2SCAN": {"vacuum_step_hafnia_less_silica_eV": -0.552, "slab_gap_eV": 3.679, "highest_filled_state_shares": {"O": 0.95, "Si": 0.0, "Hf": 0.04, "Y": 0.0, "W": 0.0}, "lowest_empty_state_shares": {"O": 0.42, "Si": 0.02, "Hf": 0.01, "Y": 0.03, "W": 0.53}, "threshold_shift_V": -0.973, "largest_force_left_eV_per_angstrom": 0.118, "dopants": {"W": {"effective_coordination_number": 4.01, "oxygen_bond_angstrom": 1.799, "share_of_its_oxygens_on_Si": 0.12, "share_of_its_oxygens_on_Hf": 0.25}, "Y": {"effective_coordination_number": 5.2, "oxygen_bond_angstrom": 2.254, "share_of_its_oxygens_on_Si": 0.29, "share_of_its_oxygens_on_Hf": 0.64}}, "Si_O_Si_bridges": 43, "oxygens_on_one_Si": 10, "O_O_bonds": 0}, "structure_from_the_learned_potentials": {"cell_angstrom": [10.5, 10.5, 30.0], "elements": "O Si Si O O O Si O O O O Si O Si Si O Si Si O O O Si Si O O O O O O O O O Si O O O Si Si O O O Si O O O O Si O Si O Si O O O O Si O O Si Si O O Si Si O O Si O Si O O O Hf O O Hf O O Hf O O O Hf Hf Hf O O Hf O O Hf O O Hf O O O Hf O O O O O O Hf Hf O O O O O O O O O O O Hf Hf O O O O O O Hf Hf O O Hf O O Hf Hf Hf O O O O Hf O Hf Hf Hf Y O Y O O O W O O O W O O O Y O O Y Y Y O O O", "tags": "11011110011110101111101110110111100101000000001100000110011111001001000012212211222112212211122211111112211121121222122111212212221122222111122111111111111111111111111", "positions_angstrom": [[3.319, 3.337, 11.972], [2.215, 8.534, 9.493], [0.545, 3.571, 9.038], [0.374, 2.69, 12.177], [0.05, 4.474, 10.296], [8.654, 4.064, 12.116], [6.16, 0.545, 12.013], [4.433, 6.752, 5.452], [5.133, 9.379, 5.947], [0.908, 9.082, 10.378], [4.836, 5.491, 9.682], [10.23, 4.135, 11.866], [0.419, 7.342, 14.571], [8.955, 9.348, 7.088], [5.929, 4.167, 14.418], [5.259, 4.156, 5.507], [8.658, 7.649, 11.169], [6.815, 8.388, 13.395], [8.714, 1.93, 14.534], [4.143, 1.558, 10.068], [6.211, 4.124, 12.819], [8.358, 6.497, 8.342], [3.614, 1.825, 11.615], [7.113, 1.856, 11.762], [4.729, 1.1, 12.566], [4.256, 7.725, 7.889], [8.704, 6.578, 9.919], [9.919, 7.54, 12.1], [6.817, 6.023, 8.265], [7.46, 10.471, 16.137], [8.692, 9.097, 10.41], [7.74, 8.037, 14.684], [4.714, 0.118, 9.555], [9.848, 2.943, 8.064], [9.446, 10.3, 8.302], [4.663, 5.148, 14.613], [4.066, 5.213, 5.886], [0.921, 1.64, 11.1], [5.896, 3.523, 7.918], [5.955, 1.586, 5.992], [10.474, 4.151, 5.775], [6.244, 3.152, 6.372], [1.408, 8.662, 8.125], [2.59, 8.597, 5.884], [10.284, 9.016, 6.162], [8.441, 7.936, 7.662], [7.209, 3.482, 11.707], [1.363, 2.343, 9.692], [6.064, 0.06, 6.606], [7.864, 3.404, 6.185], [1.165, 8.214, 6.592], [2.559, 4.74, 5.438], [1.379, 4.453, 7.941], [10.16, 0.703, 10.743], [2.211, 0.894, 11.746], [1.242, 4.994, 6.389], [0.971, 6.608, 6.421], [2.651, 6.946, 9.596], [0.398, 5.707, 14.46], [9.95, 9.891, 9.835], [5.868, 10.222, 10.635], [6.901, 4.04, 10.222], [9.262, 3.897, 6.85], [3.867, 6.323, 8.678], [3.456, 9.561, 9.647], [5.434, 0.229, 8.106], [4.122, 8.143, 6.291], [0.478, 5.137, 12.896], [6.134, 4.733, 8.979], [9.126, 5.378, 7.492], [7.634, 10.082, 6.449], [3.843, 5.244, 7.484], [5.565, 10.151, 20.38], [5.56, 7.666, 22.746], [5.559, 10.39, 22.552], [0.276, 2.339, 19.342], [9.06, 7.666, 22.744], [7.312, 5.18, 24.507], [3.988, 7.471, 19.055], [3.774, 3.783, 20.53], [9.062, 10.389, 22.552], [0.309, 2.739, 24.557], [9.06, 3.887, 24.134], [9.065, 4.857, 20.512], [7.298, 2.279, 19.216], [3.809, 5.18, 24.507], [9.058, 2.415, 22.744], [7.259, 7.528, 19.23], [3.809, 7.988, 24.559], [7.309, 2.738, 24.562], [9.047, 10.146, 20.393], [7.332, 9.019, 20.675], [5.613, 6.206, 19.003], [9.061, 9.136, 24.136], [0.31, 7.988, 24.558], [0.311, 10.431, 24.509], [8.948, 8.761, 18.737], [2.079, 4.9, 20.36], [0.143, 7.461, 17.14], [7.35, 3.711, 20.692], [7.314, 1.022, 20.897], [3.72, 8.966, 20.466], [0.319, 1.027, 20.942], [0.309, 5.181, 24.507], [2.06, 3.886, 24.133], [0.182, 7.442, 19.122], [3.794, 6.291, 20.818], [1.854, 3.531, 18.792], [7.31, 10.429, 24.509], [3.782, 0.995, 20.81], [5.622, 8.726, 18.858], [9.062, 5.14, 22.549], [0.303, 6.256, 20.843], [2.061, 10.389, 22.552], [5.56, 5.14, 22.551], [5.56, 2.415, 22.746], [5.72, 0.963, 18.878], [5.56, 3.887, 24.134], [7.309, 6.551, 23.033], [5.909, 2.579, 14.903], [2.075, 6.429, 18.818], [2.317, 9.244, 15.459], [2.06, 2.415, 22.744], [1.767, 0.856, 18.841], [3.81, 2.739, 24.56], [3.81, 1.3, 23.035], [5.54, 4.799, 20.424], [7.31, 7.988, 24.561], [2.059, 5.14, 22.55], [2.06, 9.136, 24.134], [7.71, 2.677, 17.034], [0.412, 9.028, 20.363], [0.309, 6.55, 23.033], [5.561, 9.137, 24.136], [0.308, 1.3, 23.034], [2.06, 7.667, 22.742], [3.81, 10.43, 24.51], [0.309, 3.73, 20.803], [7.355, 6.275, 20.901], [2.11, 10.192, 20.472], [0.239, 0.023, 16.634], [7.309, 1.301, 23.035], [3.809, 6.551, 23.033], [5.874, 6.838, 15.662], [3.816, 2.282, 18.857], [9.023, 6.17, 18.94], [1.156, 8.494, 12.834], [9.822, 5.011, 15.395], [7.266, 7.614, 12.022], [5.408, 7.8, 13.966], [1.993, 10.305, 16.9], [4.29, 7.141, 16.85], [7.402, 7.102, 17.081], [9.165, 3.608, 18.81], [7.409, 1.658, 15.596], [3.09, 1.183, 16.7], [9.072, 1.07, 18.991], [2.419, 8.939, 18.134], [2.127, 7.118, 16.297], [2.637, 7.218, 12.461], [6.804, 10.019, 13.092], [8.998, 8.728, 16.378], [8.523, 4.963, 17.003], [3.098, 5.257, 13.006], [6.937, 5.006, 15.398], [1.939, 5.375, 14.935], [5.7, 3.527, 18.786]]}, "structure_after_r2SCAN": {"cell_angstrom": [10.5, 10.5, 30.0], "elements": "O Si Si O O O Si O O O O Si O Si Si O Si Si O O O Si Si O O O O O O O O O Si O O O Si Si O O O Si O O O O Si O Si O Si O O O O Si O O Si Si O O Si Si O O Si O Si O O O Hf O O Hf O O Hf O O O Hf Hf Hf O O Hf O O Hf O O Hf O O O Hf O O O O O O Hf Hf O O O O O O O O O O O Hf Hf O O O O O O Hf Hf O O Hf O O Hf Hf Hf O O O O Hf O Hf Hf Hf Y O Y O O O W O O O W O O O Y O O Y Y Y O O O", "tags": "11011110011110101111101110110111100101000000001100000110011111001001000012212211222112212211122211111112211121121222122111212212221122222111122111111111111111111111111", "positions_angstrom": [[3.334, 3.337, 11.911], [2.201, 8.524, 9.499], [0.545, 3.571, 9.038], [0.398, 2.704, 12.166], [0.021, 4.47, 10.271], [8.652, 4.01, 12.104], [6.154, 0.513, 11.98], [4.433, 6.752, 5.452], [5.133, 9.379, 5.947], [0.902, 9.088, 10.376], [4.838, 5.492, 9.682], [10.221, 4.129, 11.838], [0.383, 7.335, 14.519], [8.955, 9.348, 7.088], [5.939, 4.037, 14.371], [5.259, 4.156, 5.507], [8.667, 7.682, 11.145], [6.793, 8.341, 13.32], [8.759, 1.695, 14.332], [4.151, 1.537, 10.044], [6.197, 4.047, 12.767], [8.358, 6.497, 8.342], [3.623, 1.818, 11.586], [7.119, 1.804, 11.69], [4.731, 1.084, 12.533], [4.256, 7.725, 7.889], [8.741, 6.597, 9.909], [9.893, 7.644, 12.121], [6.817, 6.023, 8.265], [7.534, 10.318, 16.035], [8.678, 9.128, 10.385], [7.739, 7.955, 14.579], [4.708, 0.091, 9.545], [9.848, 2.943, 8.064], [9.446, 10.3, 8.302], [4.685, 5.029, 14.584], [4.066, 5.213, 5.886], [0.934, 1.65, 11.089], [5.896, 3.523, 7.918], [5.955, 1.586, 5.992], [10.474, 4.151, 5.775], [6.244, 3.152, 6.372], [1.408, 8.662, 8.125], [2.59, 8.597, 5.884], [10.284, 9.016, 6.162], [8.441, 7.936, 7.662], [7.216, 3.431, 11.668], [1.382, 2.355, 9.685], [6.064, 0.06, 6.606], [7.864, 3.404, 6.185], [1.165, 8.214, 6.592], [2.559, 4.74, 5.438], [1.379, 4.453, 7.941], [10.168, 0.726, 10.724], [2.218, 0.9, 11.732], [1.242, 4.994, 6.389], [0.971, 6.608, 6.421], [2.64, 6.932, 9.586], [0.417, 5.707, 14.36], [9.954, 9.904, 9.834], [5.853, 10.168, 10.622], [6.921, 4.029, 10.197], [9.262, 3.897, 6.85], [3.867, 6.323, 8.678], [3.448, 9.545, 9.641], [5.434, 0.229, 8.106], [4.122, 8.143, 6.291], [0.467, 5.192, 12.786], [6.134, 4.733, 8.979], [9.126, 5.378, 7.492], [7.634, 10.082, 6.449], [3.843, 5.244, 7.484], [5.707, 10.027, 20.198], [5.713, 7.514, 22.564], [5.712, 10.238, 22.37], [0.427, 2.216, 19.157], [9.213, 7.514, 22.562], [7.465, 5.028, 24.325], [4.137, 7.345, 18.892], [3.931, 3.65, 20.326], [9.215, 10.237, 22.37], [0.462, 2.587, 24.375], [9.213, 3.735, 23.952], [9.212, 4.709, 20.342], [7.445, 2.136, 19.034], [3.962, 5.028, 24.325], [9.211, 2.263, 22.562], [7.402, 7.405, 19.082], [3.962, 7.836, 24.377], [7.462, 2.586, 24.38], [9.195, 10.019, 20.215], [7.481, 8.887, 20.517], [5.765, 6.079, 18.829], [9.214, 8.984, 23.954], [0.463, 7.836, 24.376], [0.464, 10.279, 24.327], [9.092, 8.632, 18.581], [2.236, 4.769, 20.179], [0.29, 7.338, 17.019], [7.501, 3.561, 20.511], [7.46, 0.881, 20.708], [3.846, 8.841, 20.276], [0.475, 0.898, 20.752], [0.462, 5.029, 24.325], [2.214, 3.734, 23.951], [0.313, 7.309, 18.984], [3.951, 6.148, 20.646], [1.998, 3.422, 18.606], [7.463, 10.277, 24.327], [3.932, 0.869, 20.62], [5.773, 8.602, 18.702], [9.215, 4.988, 22.367], [0.448, 6.108, 20.673], [2.214, 10.237, 22.37], [5.714, 4.988, 22.369], [5.714, 2.263, 22.564], [5.866, 0.84, 18.691], [5.714, 3.735, 23.952], [7.462, 6.399, 22.851], [5.96, 2.447, 14.828], [2.22, 6.338, 18.665], [2.374, 9.185, 15.228], [2.214, 2.263, 22.562], [1.918, 0.738, 18.643], [3.963, 2.587, 24.378], [3.963, 1.148, 22.853], [5.698, 4.663, 20.241], [7.464, 7.836, 24.379], [2.212, 4.988, 22.368], [2.213, 8.984, 23.952], [7.883, 2.513, 16.845], [0.575, 8.903, 20.182], [0.462, 6.398, 22.851], [5.714, 8.985, 23.954], [0.462, 1.148, 22.852], [2.212, 7.515, 22.56], [3.963, 10.278, 24.328], [0.465, 3.588, 20.623], [7.501, 6.127, 20.728], [2.263, 10.083, 20.295], [0.336, -0.073, 16.479], [7.462, 1.149, 22.853], [3.962, 6.399, 22.851], [5.988, 6.734, 15.56], [3.968, 2.17, 18.654], [9.156, 6.041, 18.782], [1.196, 8.546, 12.855], [9.861, 4.933, 15.252], [7.237, 7.606, 11.931], [5.407, 7.702, 13.882], [2.101, 10.243, 16.7], [4.415, 7.049, 16.729], [7.544, 6.977, 16.937], [9.314, 3.479, 18.633], [7.483, 1.48, 15.44], [3.181, 1.13, 16.482], [9.222, 0.943, 18.817], [2.584, 8.864, 17.882], [2.262, 7.085, 16.157], [2.646, 7.243, 12.47], [6.774, 9.987, 13.078], [9.14, 8.572, 16.221], [8.604, 4.828, 16.885], [3.175, 5.271, 12.929], [6.985, 4.874, 15.31], [1.962, 5.368, 14.804], [5.874, 3.415, 18.576]]}, "run_times": ["melt and quench of 2 cells with the learned potential PET-MAD, 64 runs (167 atoms): 2,083 to 6,681 s each on 4 vCPUs (AMD EPYC, Intel Xeon).", "r²SCAN relaxation, 128 runs (167 atoms): 107 to 625 s each on 16 vCPUs (AMD EPYC, Intel Xeon).", "HSE06 single point, 4 runs (167 atoms): 434 to 575 s each on 16 vCPUs (AMD EPYC)."]}